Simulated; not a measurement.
{"formula": "Na3LiZr2O6", "space_group": "C2/m", "property": "spin–orbit splittings at the band edges", "method": {"name": "r²SCAN with spin–orbit coupling", "program": "dft", "known_error": "In our tests on 11 semiconductors with no atom heavier than tellurium, r²SCAN's split-off energies were typically 5% under the measured ones (in Carrier and Wei, arXiv:cond-mat/0403409), while its gaps are usually too narrow, and its spin splittings have had only one test against measurement (Sakano et al., arXiv:1205.3005)."}, "notes": ["The bands, and so the gap, were made self-consistent with spin–orbit coupling, with no atom moved.", "The crystal has an inversion, which with time reversal keeps every level twofold, so no band's spins are split.", "Coordinates of k are in the reciprocal axes of the conventional cell.", "The remaining notes are on the crystal's structure and ground state.", "The gap in r²SCAN is typically 20 to 30% too narrow, by our tests."], "values": {"r²SCAN_gap_without_the_coupling_eV": 4.99, "r²SCAN_gap_with_the_coupling_eV": 4.97, "valence_top_at": "Γ", "conduction_bottom_at": "zone-boundary point k = (0, 1, 0)", "valence_spin_splitting_meV": 0, "valence_spin_splitting_coefficient_α_eV_Å": 0, "conduction_spin_splitting_meV": 0, "conduction_spin_splitting_coefficient_α_eV_Å": 0}, "structure": {"cell": {"a": 5.528, "b": 9.554, "c": 5.721, "beta": 108.84}, "sites": [["Na", "2a", 0, 0, 0], ["Na", "4g", 0, 0.3431, 0], ["Li", "2d", 0, 0.5, 0.5], ["Zr", "4h", 0, 0.1675, 0.5], ["O", "4i", 0.2137, 0, 0.7108], ["O", "8j", 0.2489, 0.3215, 0.7103]], "relaxed_in": "r²SCAN", "starting_structure": "a calculated one from the Alexandria database"}, "ground_state": {"method": "r²SCAN", "program": "dft", "energy_above_hull_meV_per_atom": 5, "magnetic_order": "none"}, "notes_on_the_results": {"notes": ["Without the coupling, neither edge is a threefold level that lies clear of the other bands, so no split-off energy is given."]}, "run_times": {"this_property": ["r²SCAN+SOC single point with band energies (12 atoms, 4×4×4 k-mesh, with a search for the band edges over many further k-points): 9 s on 16 vCPUs (Intel Xeon)."]}}